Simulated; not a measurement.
{"formula": "SrPuCl6", "space_group": "R-3", "property": "effective masses", "method": {"name": "r²SCAN+rVV10 without spin–orbit coupling or phonons, as the bare bands' conductivity masses, averaged over each edge's carriers at 300 K", "program": "The DFT code and BoltzTraP2 26.3.1"}, "notes": ["A carrier's mass is the harmonic mean over directions.", "The distance to the next band is the least at one k-point, among the states within 0.1 eV of the edge.", "A density-of-states mass is that of one band with both spins which would hold as many carriers.", "The moments are held in their order, which a real crystal may have lost at 300 K. Another order, even of nearly the same energy, can halve or double a heavy mass.", "Values are capped at 50 mₑ. A heavier mass is only rough, and the interpolation's noise can make it far too light.", "In reality an actinide's 5f bands are much changed by spin–orbit coupling and by correlation, which are left out, so the figures for any edge that is made of them are only a rough guide.", "Coordinates of k are in the reciprocal axes of the conventional cell.", "The remaining notes are on the crystal's structure and ground state.", "A partly filled 5f shell has several states in r²SCAN, and a calculation can end in one that is up to 0.1 eV per atom above the lowest, with another gap and another ranking of the magnetic orders.", "r²SCAN puts the filled 5f levels of plutonium too high and the empty ones too low, so the real gap may be much wider than r²SCAN's, as it was by 1.5 to 2 eV in our tests of three dioxides.", "r²SCAN+rVV10 can choose the wrong magnetic order, or give one to a crystal that really has none."], "caution": "Some of these results are doubtful; see the notes after them.", "values": {"electron_mass_mₑ": 38, "electron_masses_by_direction_mₑ": {"in the ab plane": "over 50", "along c": 20}, "electron_density_of_states_mass_mₑ": 10, "effective_density_of_conduction_states_at_300_K_per_cm3": 8.2e+20, "conduction_bottom_at": "zone-boundary point k = (0, 0, 1.5)", "distance_to_the_next_conduction_band_of_its_spin_eV": 0.32, "distance_to_the_conduction_bottom_of_the_other_spin_eV": 1.04, "hole_mass_mₑ": 5.6, "hole_masses_by_direction_mₑ": {"in the ab plane": 13, "along c": 2.6}, "hole_density_of_states_mass_mₑ": 3.6, "effective_density_of_valence_states_at_300_K_per_cm3": 1.7e+20, "valence_top_at": "Γ", "distance_to_the_next_valence_band_of_its_spin_eV": 0.15, "distance_to_the_valence_top_of_the_other_spin_eV": 0.69}, "structure": {"cell": {"a": 6.558, "c": 19.209}, "sites": [["Sr", "3a", 0, 0, 0], ["Pu", "3b", 0, 0, 0.5], ["Cl", "18f", 0.0284, 0.3323, 0.4195]], "relaxed_in": "r²SCAN+rVV10", "starting_structure": "a calculated one from the Open Quantum Materials Database"}, "ground_state": {"method": "r²SCAN+rVV10", "program": "dft", "energy_above_hull_meV_per_atom": 42, "magnetic_order": "ferromagnetic", "kind_of_order_is_decided_in_this_method": false}, "notes_on_the_results": {"notes": ["Electrons, whose edge lies at the zone-boundary point k = (0, 0, 1.5): 69 mₑ in the ab plane and 20.5 along c, with a harmonic mean of 38.5. Their density-of-states mass, that of one band with both spins which would hold as many carriers as all their valleys do, is 10.2 mₑ. At the edge's own wavevector, the next band of its spin lies 0.40 eV higher. Among the states within 0.1 eV of the edge, that vertical distance falls to about 0.32 eV. The other spin's edge lies about 1.04 eV higher.", "The gap of these bands, 1.15 eV, is well under HSE06's, 2.77, so their edges may be other states than the real ones, or have other shapes.", "The remaining notes are on the crystal's structure and ground state.", "The ground state's moments on plutonium are the spins alone, without the orbital moments that spin–orbit coupling brings. The real moments on plutonium, and their order, may be quite different, or they may vanish.", "The magnetic order is undecided, since the lowest states are too close to rank with confidence.", "The gap depends on the order: in r²SCAN+rVV10 and on the same k-points, another state, with opposed spins and no net moment, has a gap that is 0.07 eV wider."], "on_the_method": {"known_error": "We have no test on magnets or on bands as narrow as its electrons' and holes', whose masses depend strongly on the functional, and whose real carriers often hop as small polarons."}}, "run_times": {"this_property": ["r²SCAN+rVV10 single point with band energies, 5 runs (8 atoms, 200 k-points, spin-polarised): from 36 s (bands at 43 k-points) to 57 s (bands at 320 k-points) on 16 vCPUs (Intel Xeon), summing to 3.7 min.", "BoltzTraP2, band interpolation and Boltzmann transport (8 atoms, 6 bands, 276 irreducible k-points): 5 s on 4 vCPUs (AMD EPYC).", "Together these used 60 vCPU-minutes."]}}